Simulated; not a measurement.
{"formula": "RbLiCl2", "space_group": "Cmcm", "property": "band gap under pressure", "method": {"name": "r²SCAN+rVV10, from cells of slightly less and more volume with the shape and atoms relaxed, at 0 K", "program": "dft", "known_error": "In our tests of r²SCAN on nine mostly stiff crystals without moments, the gap's dE/d ln V was on average 1.0 eV from the measured one and its dE/dP 7 meV per GPa, though a soft crystal's error per GPa can be many times that."}, "notes": ["The remaining notes are on the crystal's structure and ground state.", "The gap of a halide in r²SCAN+rVV10 is typically 25 to 35% too narrow, by our tests."], "values": {"gap_slope_with_pressure_meV_per_GPa": 82.5, "gap_slope_with_log_volume_eV": -1.83, "least_direct_gap_slope_with_log_volume_eV": -1.83, "hydrostatic_bulk_modulus_GPa": 22.2}, "structure": {"cell": {"a": 4.09, "b": 14.351, "c": 7.098}, "sites": [["Rb", "4c", 0, 0.3705, 0.25], ["Li", "4c", 0, 0.1046, 0.25], ["Cl", "4a", 0, 0, 0], ["Cl", "4c", 0, 0.6907, 0.25]], "relaxed_in": "r²SCAN+rVV10", "starting_structure": "a calculated one from the Materials Project"}, "ground_state": {"method": "r²SCAN+rVV10", "program": "dft", "energy_above_hull_meV_per_atom": 0, "band_gap_eV": 5.85, "magnetic_order": "none"}, "notes_on_the_results": {"notes": ["With 2% less and more volume (steps of 0.02 in ln V), and the shape and atoms relaxed, the pressure changes by +0.46 and −0.42 GPa, which is a bulk modulus of 22.2 GPa. Each 1% of volume changes a by 0.32%, b by 0.24% and c by 0.44%.", "The r²SCAN+rVV10 gap changes by +36 meV when squeezed and by −37 meV when stretched, so dE/d ln V is −1.83 eV and dE/dP is 82.5 meV per GPa.", "The gap stays direct, so the least direct gap has nearly the same slope."]}, "run_times": {"this_property": ["r²SCAN+rVV10 relaxation in a fixed cell, 6 runs (8 atoms, 192 k-points): from 5 s (1 step) to 11 s (3 steps) on 16 vCPUs (AMD EPYC), summing to 47 s.", "r²SCAN+rVV10 single point with band energies, 3 runs (8 atoms, 48 k-points, bands at 26 k-points): 8 to 15 s each on 4 vCPUs (AMD EPYC), summing to 32 s.", "Together these used 15 vCPU-minutes."]}}